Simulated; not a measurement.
{"molecule": "CF3CH2CH3", "what": "The cross section and rate for the ionisation of 1,1,1-trifluoropropane by electrons, with its polarisability, in the gas", "formula": "C3H5F3", "smiles": "CCC(F)(F)F", "about": "Each species is calculated as one molecule in vacuum, in its lowest form found. Molecules are chosen to fill series, and some have never been made.", "series": ["The ions of fluoropropanes, in the gas"], "method": {"structure": "The lowest form found of the neutral, a singlet, from starts that the learned potential OrbMol-v2 proposed. It was relaxed in ωB97X-D3(BJ), in PySCF.", "cross_section": "The binary-encounter-Bethe (BEB) model of Kim and Rudd (Phys. Rev. A 50, 3954), a formula with no fitted constant, on the binding and kinetic energies of Hartree–Fock orbitals from PySCF 2.15.1. Those are in def2-TZVP. The level with the largest share (92%) of the orbital that ωB97X-D3(BJ)'s ion lacks is moved to ωB97M-V's vertical ionisation energy, as is any that lies above that, and the others keep Hartree–Fock's energies, which are often too deep. The rates depend strongly on those levels, so they're rougher than the peak. It's the total over all the ions that a collision gives, but leaves out excitation followed by autoionisation. Orbitals of like energies are listed together.", "on_G₀W₀'s_levels": "The same sum, on ωB97X-D3(BJ)'s orbitals in that basis, with their binding energies from PySCF's G₀W₀ (density-fitted, by analytic continuation), and with no level moved. Each estimates a band of the photoelectron spectrum, without spin–orbit coupling, though beyond about 20 eV a real band often breaks up into satellites. Levels that DFT puts deeper than 40 eV only keep DFT's energies, and are marked so. A level's make-up is Löwdin's, in the free atoms' orbitals.", "dipole_and_polarisability": "ωB97M-V without its VV10 term, in PySCF, with all electrons in x2c-TZVPPall and diffuse functions. The polarisability is the electronic part alone, from the dipole in small static fields."}, "checks_against_measurements": ["On 13 measured peak cross sections of main-group molecules (etchants, CO2 and halides of Si, Ga, Ge and Sn), BEB on Hartree–Fock's levels is off by a mean of 1.54 Å² (20.6%), and it misses the limits that were set beforehand (20% in values, 50% in their differences, and 85% of those with the right sign). Its mean signed error is -9.8%, and its largest is 3.71 Å². Its differences between related molecules are 38% off, and 10 of the 11 that are clearly not zero have the right sign. On those 13, BEB on G₀W₀'s levels is off by 22.7%, and misses the limits too. On 7 more (alcohols, oxides of nitrogen and C2H2), which are too few to judge, the two are off by 12.5% and 20.6%, or 16.1% and 19.5% with a rough value for SiMe4.", "The rates, and the cross sections away from the peak, aren't checked.", "On 240 measured photoelectron bands up to 20 eV, of 50 small closed-shell molecules with no metal (matched in order), G₀W₀ is off by a mean of 0.24 eV (1.6%) and at most 1.0 eV, which passes the limit of 3% that was set beforehand. On 58 measured first bands of closed shells, many with heavy atoms, G₀W₀ is off by a mean of 0.15 eV (1.3%) and at most 0.5 eV, which passes the limit of 3% that was set beforehand. Radicals' aren't checked.", "On 16 measured polarisabilities (of hydrides, halides, three metallocenes and OsO4), ωB97M-V is off by a mean of 0.31 Å³ (3.6%), which passes the limit of 6% that was set beforehand, as do its trends. Its mean signed error is -2.2%, and its largest is 0.93 Å³. Its differences between related molecules are 11% off, and 23 of the 23 that are clearly not zero have the right sign."], "vertical_ionisation_energy_eV": {"ωB97M-V": 12.85, "PBE0-D3(BJ)": 12.56, "r²SCAN-D4": 12.19, "B2GP-PLYP-D3(BJ)": 12.96, "CCSD(T)": 13.2}, "Hartree–Fock_orbitals_[binding_eV,kinetic_eV,electrons]": [[14.2, 29.6, 2], [14.3, 44.0, 2, "moved to the ionisation energy"], [14.8, 38.7, 2], [16.4, 47.1, 2], [16.9, 42.9, 2], [17.4, 93.8, 2], [17.9, 85.0, 4], [19.2, 81.7, 4], [20.8, 58.0, 2], [22.1, 73.6, 4], [24.0, 53.9, 2], [26.2, 60.2, 2], [29.8, 42.9, 2], [44.2, 105.2, 4], [46.7, 91.2, 2], [306.1, 435.9, 4], [312.8, 436.5, 2], [716.4, 1013.3, 6]], "BEB_cross_section_Å²": {"15 eV": 0.183, "20 eV": 1.35, "30 eV": 4.2, "50 eV": 7.38, "70 eV": 8.6, "100 eV": 9.04, "200 eV": 7.99, "500 eV": 5.11, "1000 eV": 3.22}, "its_peak": {"eV": 102, "Å²": 9.04}, "BEB_rate_coefficient_for_Maxwellian_electrons_m³_per_s": {"kT = 2 eV": {"value": 3.4e-17, "with_the_methods'_highest_and_lowest_ionisation_energies": [3.1e-17, 4.1e-17]}, "kT = 3 eV": {"value": 4.9e-16, "with_the_methods'_highest_and_lowest_ionisation_energies": [4.6e-16, 5.5e-16]}, "kT = 5 eV": {"value": 5.2e-15, "with_the_methods'_highest_and_lowest_ionisation_energies": [5e-15, 5.5e-15]}, "kT = 10 eV": {"value": 4e-14, "with_the_methods'_highest_and_lowest_ionisation_energies": [3.9e-14, 4.1e-14]}}, "on_G₀W₀'s_levels": {"G₀W₀_levels_[binding_eV,kinetic_eV,electrons,make-up]": [[13.3, 55.4, 2, "44% C 2p, 31% F 2p"], [13.6, 31.7, 2, "51% C 2p, 44% H 1s"], [13.9, 42.6, 2, "66% C 2p"], [15.1, 65.7, 2, "58% F 2p, 26% C 2p"], [15.1, 95.8, 2, "99% F 2p"], [15.4, 82.2, 2, "83% F 2p"], [15.8, 67.9, 2, "62% F 2p, 27% C 2p"], [16.4, 70.0, 2, "70% F 2p"], [16.8, 83.1, 2, "96% F 2p"], [16.9, 53.3, 2, "49% F 2p, 34% C 2p"], [18.7, 52.0, 2, "39% F 2p, 35% C 2p"], [20.1, 74.1, 4, "70% F 2p"], [21.7, 57.5, 2, "35% F 2p, 20% C 2s"], [23.5, 60.5, 2, "33% C 2s, 27% F 2p"], [26.2, 43.0, 2, "55% C 2s"], [38.1, 105.6, 4, "82% F 2s"], [40.7, 89.4, 2, "68% F 2s, 20% C 2s"], [280.1, 435.4, 4, "99% C 1s", "DFT's"], [286.2, 435.9, 2, "100% C 1s", "DFT's"], [674.5, 1012.8, 6, "100% F 1s", "DFT's"]], "BEB_cross_section_Å²": {"15 eV": 0.222, "20 eV": 1.81, "30 eV": 5.12, "50 eV": 8.57, "70 eV": 9.85, "100 eV": 10.3, "200 eV": 8.99, "500 eV": 5.72, "1000 eV": 3.58}, "its_peak": {"eV": 99, "Å²": 10.3}, "BEB_rate_coefficient_for_Maxwellian_electrons_m³_per_s": {"kT = 2 eV": 4.3e-17, "kT = 3 eV": 6.3e-16, "kT = 5 eV": 6.6e-15, "kT = 10 eV": 4.8e-14}, "agreement": "Its first level, at 13.32 eV, is 4% above ωB97M-V's vertical ionisation energy. Its peak is 14% above that on Hartree–Fock's levels, and its rate at kT = 3 eV is 30% above theirs."}, "in_ωB97M-V": {"dipole_moment_D": 2.45, "mean_polarisability_Å³": 6.21}, "atoms_in_ωB97X-D3(BJ)_Å": "C 0.000 0.000 0.000; C 1.209 -0.546 0.753; C 2.510 0.059 0.284; F 2.535 1.397 0.446; F 2.738 -0.182 -1.023; F 3.559 -0.441 0.966; H -0.913 -0.466 0.373; H -0.090 1.080 0.133; H 0.076 -0.209 -1.068; H 1.135 -0.341 1.824; H 1.301 -1.627 0.627", "run_times": ["ωB97X-D3(BJ) relaxations of a neutral species, with its vibrations, and its single points in four functionals and with spin–orbit coupling, and its ions at that structure, its Hartree–Fock orbitals and its dipole in small fields, in PySCF (11 atoms): 562 s on 4 vCPUs (AMD EPYC).", "ωB97X-D3(BJ) single points of a neutral and its cation, with the neutral's Hartree–Fock orbitals and G0W0 levels, in PySCF (11 atoms): 46 s on 4 vCPUs (AMD EPYC)."]}